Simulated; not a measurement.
{"formula": "TiNb3O2Cl7", "space_group": "C2/c", "property": "orbital make-up of the electronic states", "method": {"name": "r²SCAN+U (U = 1.4 eV on Ti), with Löwdin's projections of the states", "program": "our DFT code", "known_error": "In our tests on eleven compounds of Cr to Ni, VASP's U, which acts on other orbitals than our DFT code's, gave the d states 1 to 9 points more of the valence edge, in one made the lowest empty state another band's, and moved the d states' centre up by up to 0.4 eV and the anion's p down by up to 0.6 in the five where those were compared, while another choice of orbitals often changes a share by 10 to 60% of itself."}, "notes": ["Our DFT code projects the states on free atoms' orbitals, made orthogonal by Löwdin's method, and our own script averages over energy, so counts and shares are approximate.", "A shell's centre is the mean energy of the middle 80% of its filled states, over all its element's atoms, and its marks are the means around their 10% and 90% points. Its count includes its share of the bonds, so a formally empty shell has one too.", "What a shell has below the lowest energy that is counted, as in the 2s bands of N, O and F, is left out, so its count can be short.", "Energies are from the valence-band top, and states are counted down to −12 eV. A shell may have gaps between its marks, so its centre is a mean and needn't be a level. Weight in a distant band can pull a mark far out, and the centre too.", "The U lowers the filled states of the shell that it acts on and raises the empty ones, so these figures depend on its size.", "The shares of the highest filled and the lowest empty state are means over any states that are degenerate with them. Those within 0.3 eV can differ, since a flatter band nearby can outweigh that state.", "The rest of the states lies in shells that aren't named, such as most elements' outer s, or in no orbital, as between the atoms. Most metals' empty p shells aren't projected on, so their neighbours' counts and shares take in part of that weight.", "The remaining notes are on the crystal's structure and ground state.", "In our tests on five chlorides and bromides, the gap in r²SCAN with a U was up to 1.5 eV too narrow.", "r²SCAN+U can choose the wrong magnetic order, or give one to a crystal that really has none.", "A U can give moments to a compound with one d electron that really has none, as it does the metal SrVO₃, and VO₂, whose ions really pair."], "caution": "The crystal's structure or ground state is in some doubt; see the notes after the results.", "values": {"filled_shells": {"Ti 3d": {"electrons_per_atom": 2.2, "centre_eV": -3.0, "lower_mark_eV": -6.1, "upper_mark_eV": -0.2}, "Nb 4d": {"electrons_per_atom": 3.5, "centre_eV": -2.67, "lower_mark_eV": -5.9, "upper_mark_eV": -0.4}, "O 2p": {"electrons_per_atom": 4.8, "centre_eV": -5.07, "lower_mark_eV": -6.4, "upper_mark_eV": -3.1}, "Cl 3p": {"electrons_per_atom": 5.3, "centre_eV": -3.85, "lower_mark_eV": -5.4, "upper_mark_eV": -2.3}}, "shares_within_0.3_eV_of_the_valence_band_top_percent": {"Nb 4d": 56, "Ti 3d": 25, "Cl 3p": 11, "O 2p": 4, "the rest": 4}, "shares_within_0.3_eV_of_the_conduction_band_bottom_percent": {"Nb 4d": 52, "Cl 3p": 19, "Ti 3d": 16, "O 2p": 8, "the rest": 5}, "shares_of_the_highest_filled_state_percent": {"Nb 4d": 75, "Cl 3p": 14, "O 2p": 4, "Ti 3d": 1, "the rest": 7}, "shares_of_the_lowest_empty_state_percent": {"Nb 4d": 45, "Ti 3d": 26, "Cl 3p": 20, "O 2p": 5, "the rest": 3}, "other_spins_edge_below_the_valence_band_top_eV": 0.0, "other_spins_edge_above_the_conduction_band_bottom_eV": 0.12, "top_and_bottom_have_opposite_spins": true}, "structure": {"cell": {"a": 12.767, "b": 14.731, "c": 12.809, "beta": 95.14}, "sites": [["Ti", "4a", 0, 0, 0], ["Ti", "4e", 0, 0.1124, 0.25], ["Nb", "8f", 0.1342, 0.2293, 0.6067], ["Nb", "8f", 0.1364, 0.3091, 0.3926], ["Nb", "8f", 0.2055, 0.1303, 0.4396], ["O", "8f", 0.0925, 0.1083, 0.5404], ["O", "8f", 0.0974, 0.1872, 0.3338], ["Cl", "4e", 0, 0.3791, 0.25], ["Cl", "4e", 0, 0.7937, 0.25], ["Cl", "8f", 0.0109, 0.3037, 0.9975], ["Cl", "8f", 0.1091, 0.0135, 0.8509], ["Cl", "8f", 0.1165, 0.1011, 0.1084], ["Cl", "8f", 0.1683, 0.3787, 0.6959], ["Cl", "8f", 0.1694, 0.468, 0.4524], ["Cl", "8f", 0.2486, 0.3355, 0.253]], "relaxed_in": "r²SCAN+U (U = 1.4 eV on Ti)", "starting_structure": "a calculated one from the Materials Project"}, "ground_state": {"method": "r²SCAN+U", "program": "our DFT code", "energy_above_hull_meV_per_atom": 0, "magnetic_order": "ferromagnetic", "kind_of_order_is_decided_in_this_method": false}, "notes_on_the_results": {"notes": ["The remaining notes are on the crystal's structure and ground state.", "The magnetic order is undecided, since the lowest states are too close to rank with confidence.", "The gap depends on the order: in r²SCAN+U and on the same k-points, another state, with opposed spins and no net moment, has a gap that is 0.05 eV wider.", "The electrons with a U may settle in several states, and this is the lowest that a search found in this cell."]}, "run_times": {"this_property": ["Our DFT code, r²SCAN+U single point with density of states (52 atoms, 3×3×3 k-mesh, 180-point k-mesh for the density of states, spin-polarised): 9.2 min on 16 vCPUs (AMD EPYC)."]}}